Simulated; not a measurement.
{"fragment": "SiH3SiH2", "formula": "Si2H5", "covered_by": "PF3*, 5 in the cell, or 4.3 a nm²", "face": "CoSi(100)", "about": "Part of a network of reactions for the thermal atomic layer deposition of CoSi on itself. The slab was cut from the crystal at rev-vdW-DF2's lattice (a = 4.419 Å), and is 7.5 Å thick, with its lowest 50% of atoms held and Co and Si outermost. In rev-vdW-DF2 it had the lowest surface energy, by only 1 to 3%, of 29 endings of 6 low-index faces that aren't polar, each in its smallest cell, at chemical potentials midway between those of the film's equilibria with its two neighbouring solids. In rev-vdW-DF2's tests of this slab with Cl, CO and an adatom, a finer k-mesh than the energies' moved an energy of adsorption by up to 0.008 eV (0.5%), a wider cell (where the site was the same) by 0.005 eV (0.3%), and more held layers by 0.01 eV (0.7%), where the percentages are of those energies' mean size. The clean slab has no moment in rev-vdW-DF2, but r²SCAN+rVV10 has a magnetic state that is 20 meV an atom lower, which isn't used.", "method": "Plane-wave PAW DFT in our DFT code. rev-vdW-DF2 made the structures and vibrations, from starts that learned potentials proposed, and r²SCAN+rVV10, optB88-vdW and RPBE are single points on those structures. optB88-vdW is close kin to rev-vdW-DF2, so their agreement shows little. RPBE has no dispersion, so it binds large fragments too weakly, to the slab and to each other. A star marks what is adsorbed. Energies are electronic, with no zero-point energy unless they say so. PET-MAD ran with D3 dispersion. The slab is Co48Si48, with its lowest 48 atoms held, in a cell of 1.17 nm² by 25 Å, with a dipole correction. Its k-mesh is 2×2 shifted for structures and 3×3 for energies, which are extrapolated from a Gaussian smearing of 0.2 eV. Each energy had a search for lower electronic states. rev-vdW-DF2's also tested for a magnet, and the other methods have spin only where it found one. In a bond or a structure the slab's atoms are marked (s) and the layer's (l), and z is from the slab's highest atom under the layer alone. Atoms count as bonded within 1.22 times the sum of their covalent radii plus 0.1 Å, and hollows of different stacking aren't told apart. Wavenumbers are with the slab held still, so by the reduced mass the stretch of a bond to one of its atoms is too low, by up to about half where that atom is much the lighter. The layer is held still too, so the stretch of a heavy atom's bond to one of its light atoms can be several times too low. The layer's copies are spectators, and whatever the equation names is added to them. Every structure has that same count, which stay whole on the slab but are arranged anew, and its energy is taken against the layer alone, as its own search arranged it, which needn't be the lowest way. What is added can squeeze the spectators into the rest of a small cell, which can cost more than on a wide face at this coverage. Only a metal atom that is added, bare or in a complex, may bond to spectators, and not if one of its ligands is their like. Any other bond to one counts as another species, and so as another step. Whether such a layer would form, or last at a process's temperature, isn't tested here.", "the_layer_alone_in_rev-vdW-DF2": {"copies_by_their_bonds": {"P to 1 Co": 5}}, "known_errors": ["Against 9 binding energies of H, O and small molecules on Ru, Rh and Ir, derived from measurements, the mean absolute error was 0.33 eV (29% of the mean size) in rev-vdW-DF2, 0.49 (43%) in r²SCAN+rVV10, 0.33 (29%) in optB88-vdW and 0.29 (25%) in RPBE. In rev-vdW-DF2, all of them were too strong. RPBE's error is mostly that of NH₃ and two alkanes, which it binds too weakly or not at all. In rev-vdW-DF2, 7 differences between them of over 0.2 eV (0.61 on average) were 25% off, and 100% had the right sign. So rev-vdW-DF2 missed our pass mark (0.2 eV and 25%, with differences under 50% off and 85% right in sign). Trends between faces are barely tested. No measured case had a halogen, a precursor or a large ligand, or was on Mo or a compound.", "That check is of clean faces. Among spectators only two values were checked, water's binding among O on Ru and CO's barrier to burning among O on Rh (with 0.44 of a layer, against the measured 0.5), and the mean absolute error was 0.18 eV (20% of the mean size) in rev-vdW-DF2, 0.33 (37%) in r²SCAN+rVV10, 0.18 (21%) in optB88-vdW and 0.27 (30%) in RPBE. These are too few for a pass.", "A lower arrangement may exist. A fragment that is no step's reactant has seldom had such a start.", "Of 161 random states and tops on covered faces, a search twice as long from another seed found one lower by over 0.1 eV for 29 (18%), by 1.12 eV at most, and only a higher one for 25. It found one for 1 of the 2 that had none.", "In 14 random cases with no spin in the narrower cells, VASP's r²SCAN+rVV10 gave the saddles' heights over their two ends within 0.008 eV of this program's on average (1.0% of their mean size), and 0.04 eV at worst."], "search": "The learned potential PET-MAD relaxed 68 starts, and then 32 changes to the lowest. Some were set aside, as a spectator rose out of contact with the slab (20 starts); it broke up (5 starts); a spectator broke up (5 starts). Another learned potential relaxed the lowest again. DFT relaxed 5 of the proposed structures.", "reaction": "2 SiH4(g) → SiH3SiH2* + 1.5 H2(g)", "its_energy_eV": {"covered": {"rev-vdW-DF2": -0.77, "r²SCAN+rVV10": -1.02, "optB88-vdW": -0.62, "RPBE": 0.49, "range": "1.51 eV, 208% of their mean size (0.40 eV without RPBE)", "signs": "differ, but only by RPBE's"}, "clean": {"rev-vdW-DF2": -2.43, "r²SCAN+rVV10": -2.8, "optB88-vdW": -2.12, "RPBE": -1.5}}, "rise_from_the_clean_face_eV": {"rev-vdW-DF2": 1.66, "r²SCAN+rVV10": 1.78, "optB88-vdW": 1.5, "RPBE": 1.99, "range": "0.49 eV, 28% of their mean size (0.28 eV without RPBE)", "signs": "agree"}, "in_rev-vdW-DF2": {"bonded": "Si to 2 Co and 2 Si; H to 1 Si; H to 1 Co", "bonded_on_the_clean_face": "Si to 2 Co and 3 Si; H to 1 Co (×2); Si to 1 Co and 1 Si", "bonds_to_the_slab_Å": {"Si1–Co(s)": [2.18, 2.35], "Si1–Si(s)": [2.42, 2.92], "H2–Si(s)": [1.65], "H3–Co(s)": [1.54]}, "own_bonds_Å": {"Si1–H2": 1.72, "Si1–H3": 1.81, "Si1–Si4": 2.38, "Si4–H5": 1.49, "Si4–H6": 1.48, "Si4–H7": 1.49}, "bader_charge_e": 0.03, "bader_charges_e": {"Si1": 0.63, "H2": -0.69, "H3": -0.29, "Si4": 2.22, "H5": -0.61, "H6": -0.62, "H7": -0.62}, "work_function_eV": {"the_layer_alone": 5.52, "with_it": 5.09}, "wavenumbers_cm-1": "94 105 163 229 247 258 421 477 507 514 760 802 819 905 928 1007 1516 1796 2170 2189 2215", "to_the_nearest_spectators_Å": ["H2–F(l) 2.44", "H6–F(l) 2.67", "Si4–F(l) 3.00"], "structure_Å": "Si1 0.00 0.00 1.37; H2 -1.62 -0.53 1.57; H3 0.45 -1.76 1.37; Si4 0.34 0.01 3.72; H5 -0.80 -0.80 4.24; H6 0.37 1.37 4.31; H7 1.61 -0.73 3.91; Co(s) -0.19 1.07 -0.71; Si(s) 2.03 0.20 -0.72; Si(s) -1.95 -0.34 -0.03; Co(s) 0.58 -1.47 -0.13; F(l) -2.63 -2.54 2.51; F(l) 0.58 3.65 2.95; F(l) -2.40 1.11 3.15"}, "run_times": ["a search for a fragment's layers with the learned potential PET-MAD (132 atoms): 3,594 s on 16 vCPUs (AMD EPYC).", "anneals by molecular dynamics, and relaxations with a learned potential, and not DFT (116 atoms): 90 s on one shared H100.", "relaxations with a learned potential, and not DFT, 2 runs (116 to 123 atoms): 2 s each on one shared H100.", "rev-vdW-DF2 relaxation of a slab in our DFT code, 10 runs (116 to 123 atoms): 120 to 416 s each on 16 vCPUs (AMD EPYC, Intel Xeon).", "rev-vdW-DF2 single point on a slab in our DFT code, with a search for lower electronic states, 4 runs (116 to 123 atoms): 25 to 1,669 s each on 16 vCPUs (AMD EPYC, Intel Xeon).", "a search for a fragment's poses with the learned potential PET-MAD (103 atoms): 311 s on 16 vCPUs (AMD EPYC).", "a search for a fragment's poses among spectators with the learned potential PET-MAD (123 atoms): 652 s on 16 vCPUs (AMD EPYC).", "r²SCAN+rVV10 single point on a slab in our DFT code, with a search for lower electronic states, 2 runs (116 to 123 atoms): 342 to 419 s each on 16 vCPUs (Intel Xeon).", "optB88-vdW single point on a slab in our DFT code, with a search for lower electronic states, 2 runs (116 to 123 atoms): 99 to 131 s each on 16 vCPUs (AMD EPYC, Intel Xeon).", "RPBE single point on a slab in our DFT code, with a search for lower electronic states, 2 runs (116 to 123 atoms): 47 to 60 s each on 16 vCPUs (AMD EPYC, Intel Xeon).", "rev-vdW-DF2 force constants of an adsorbate by finite differences in our DFT code, 2 runs (123 atoms): 1,057 to 1,149 s each on 16 vCPUs (Intel Xeon)."]}